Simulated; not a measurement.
{"formula": "Mn4Pd7Au", "space_group": "P-1", "property": "altermagnetism and spin splitting", "method": {"name": "r²SCAN", "program": "dft", "known_error": "Its classing of a given order agreed with a second analysis for all 137 antiferromagnets in our tests, so it is as sure as the calculated order and structure."}, "notes": ["The values leave out spin–orbit coupling.", "The remaining notes are on the crystal's structure and ground state.", "r²SCAN can give a metal moments that are too large, or that the real one lacks, and can choose the wrong order.", "r²SCAN's large moments on Mn made several metals' volumes over 5% too large in our tests."], "values": {"is_altermagnet": false, "largest_spin_moment_within_a_sphere_μB": 4.15}, "structure": {"cell": {"a": 4.872, "b": 5.512, "c": 7.251, "alpha": 78.75, "beta": 71.95, "gamma": 89.85}, "sites": [["Mn", "2i", 0.1779, 0.9248, 0.3276], ["Mn", "2i", 0.3296, 0.3346, 0.6687], ["Pd", "1a", 0, 0, 0], ["Pd", "2i", 0.1735, 0.4145, 0.344], ["Pd", "2i", 0.3262, 0.8386, 0.6579], ["Pd", "2i", 0.5008, 0.7507, 0.0031], ["Au", "1c", 0, 0.5, 0]], "relaxed_in": "r²SCAN", "starting_structure": "a calculated one from the Alexandria database"}, "ground_state": {"method": "r²SCAN", "program": "dft", "energy_above_hull_meV_per_atom": 63, "magnetic_order": "antiferromagnetic"}, "notes_on_the_results": {"notes": ["In the calculated order, spins are opposed in all of the Mn1–Mn2 pairs at 2.79 Å and in all of the Mn2–Mn2 pairs at 2.80 Å. An element's sites are numbered as they come in the structure. The real crystal's pattern can be another.", "It isn't an altermagnet, since a translation takes one spin's atoms to the other's, which makes the two spins' bands the same at every k-point. None of the orders that were searched is one."]}}